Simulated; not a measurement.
{"series": "O between Co(0001) and Ru(0001)", "what_changes": "its amount", "about": "These values are gathered from the members' own records, and the series may have further members that aren't given here. A pair of members is compared in the methods that have both. The methods disagree on it if two put it in opposite orders, each by more than any stated margin, and it's otherwise too close to tell if one is within that margin. Signs are counted likewise. A percentage is null where the mean size is within the margin. Agreement between methods doesn't show that they're right.", "quantities": [{"quantity": "the specific resistance at 300 K, in fΩ m²", "methods_and_checks": ["Landauer transmission at zero bias between perfect leads, by plane-wave DFT, with every method on one structure. The value is 1/G − (1/G₁ + 1/G₂)/2, where G₁ and G₂ are the ballistic conductances of the two leads alone. In a magnet each spin's resistance is found alone, and the two are combined in parallel. A join with foreign atoms is in the lowest form that was found with the conductors' faces free to rearrange, and not as a process would leave it. Leads of one conductor are aligned or twinned, so their clean join has no ordinary grain boundary and little or no resistance, whereas two conductors' has its own. Its values can differ twofold between nearly tied forms, or between repeats. This method missed its lab check. On sharp joins of 27 pairs of elemental metals, the main method differed from the resistances measured in cold, mostly sputtered multilayers by a factor of 1.8 on average, with 16 too high, and several off by over threefold. A magnet counted by a quarter of the sum of its two spins' resistances. Without the 4 pairs that mix most in those samples the mean factor was 1.6. Where two pairs' measurements differ by over 75%, it ordered them rightly 83% of the time. Through a layer of h-BN it was many orders of magnitude under the one measurement, whose transferred sheet may not have been in clean contact. We found no usable measurement for a conducting liner, a residue or a compound's join."], "members": [{"member": "about 3 O atoms per nm²"}, {"member": "about 7.5 O atoms per nm²"}, {"member": "about 15 O atoms per nm²"}]}, {"quantity": "the least work of separation that was found, with the foreign atoms free to take either face, in J/m²", "methods_and_checks": ["Plane-wave DFT, at 0 K, with the other methods as single points. A join with foreign atoms is in the lowest form that was found with the conductors' faces free to rearrange, and not as a process would leave it. Leads of one conductor are aligned or twinned, so their clean join has no ordinary grain boundary and little or no resistance, whereas two conductors' has its own. Its values can differ twofold between nearly tied forms, or between repeats. The work of separation is the least that was found for a cut at the join, with the foreign atoms free to take any place on either face, so a fast crack may need more. The leads' atoms only relax after each such move, though that can rebuild a face. None comes from or goes to the bulk on parting, so the faces keep any vacancies of the join. Works of adhesion missed our lab check, on 12 similar pairs, nearly all with Cu. Clean cells at 0 K differed from the measurements, most of which were made hot, by 99% of their size on average (10 too high)."], "members": [{"member": "about 3 O atoms per nm²"}, {"member": "about 7.5 O atoms per nm²"}, {"member": "about 15 O atoms per nm²"}]}]}